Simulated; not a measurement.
{"formula": "Zr3Fe4As4", "space_group": "Pm", "property": "relaxed structure and formation energy", "method": {"name": "r²SCAN", "program": "dft", "known_error": "On magnetic metals in our tests, it missed measured formation enthalpies by 0.08 eV per atom and volumes by 2% on average. Its competing phases and elements may have used any of our builds. Put on one zero, their energies agreed within 0.13 meV per atom in nine of ten, but about one magnetic run in fifty ended in another state."}, "notes": ["The hull is built from a list of measured and predicted phases of these elements, in the same method. Most of those were relaxed by a learned potential and then loosely by DFT, which in a few left the potential's cell as it was.", "In our tests the cohesive energies of 22 transition metals missed by 0.4 eV per atom on average, and a compound carries its elements' errors in proportion.", "A label such as Zr1 counts that element's sites, in the structure's order.", "Our list of phases has no other structure of this formula, so none was compared.", "r²SCAN puts the magnetic metals Cr, Fe and Co too low in energy beside many of their compounds, so one that has been made can seem unstable, most of all where that element is among its competing phases. In our tests, the formation energies of CoSb, Co₂P, Zr₂Co, HfCo₂, FeGe, FeSi and Cr₃Si lay about 0.1 to 0.2 eV per atom above measured ones, but those of Pt's alloys with Cr or Fe (CrPt₃, FePt, FePt₃ and Fe₃Pt) lay about as far below.", "r²SCAN can give a metal moments that are too large, or that the real one lacks, and can choose the wrong order."], "caution": "Some of these results are doubtful; see the notes after them.", "structure": {"cell": {"a": 6.549, "b": 3.722, "c": 7.633, "beta": 89.94}, "sites": [["Zr", "1a", 0, 0, 0], ["Zr", "1a", 0.4917, 0, 0.8404], ["Zr", "1b", 0.5833, 0.5, 0.4938], ["Fe", "1a", 0.4387, 0, 0.2258], ["Fe", "1a", 0.9173, 0, 0.6165], ["Fe", "1b", 0.1756, 0.5, 0.717], ["Fe", "1b", 0.6698, 0.5, 0.1235], ["As", "1a", 0.2749, 0, 0.5184], ["As", "1a", 0.8136, 0, 0.3076], ["As", "1b", 0.2941, 0.5, 0.0512], ["As", "1b", 0.7977, 0.5, 0.8076]], "relaxed_in": "r²SCAN", "before_relaxation": {"source": "a calculated one from the Open Quantum Materials Database", "space_group": "Pm", "cell": {"a": 6.511, "b": 3.759, "c": 7.475, "beta": 90.63}, "sites": [["Zr", "1a", 0, 0, 0], ["Zr", "1a", 0.489, 0, 0.846], ["Zr", "1b", 0.5653, 0.5, 0.489], ["Fe", "1a", 0.4305, 0, 0.2208], ["Fe", "1a", 0.907, 0, 0.6212], ["Fe", "1b", 0.1682, 0.5, 0.7195], ["Fe", "1b", 0.6625, 0.5, 0.1217], ["As", "1a", 0.2561, 0, 0.5162], ["As", "1a", 0.8019, 0, 0.3086], ["As", "1b", 0.2879, 0.5, 0.0603], ["As", "1b", 0.7918, 0.5, 0.804]]}}, "values": {"formation_energy_eV_per_atom": -0.647, "energy_above_hull_meV_per_atom": 104, "cohesive_energy_eV_per_atom": 4.94, "band_gap_eV": 0.0, "states_at_fermi_level_per_eV_per_atom": 0.29, "unenhanced_sommerfeld_coefficient_mJ_per_K2_per_mol_of_atoms": 0.68, "density_g_per_cm3": 7.11, "volume_Å3_per_atom": 16.91, "magnetic_order": "antiferromagnetic", "kind_of_order_is_decided_in_this_method": true, "net_moment_μB_per_formula_unit": 0.0, "dimensions_of_bonding": 3, "is_polar": true, "nearest_neighbours_Å": {"Fe–As": 2.45, "Zr–As": 2.65}, "neighbours": {"Zr1": "5 As (1 at 2.65, 2 at 2.71 and 2 at 2.72 Å), 6 Fe at 2.98 to 3.35 Å and 4 Zr (1 at 3.44, 1 at 3.55 and 2 at 3.72 Å)", "Zr2": "5 As (2 at 2.75, 2 at 2.78 and 1 at 2.84 Å), 6 Fe at 2.94 to 3.27 Å and 4 Zr (2 at 3.29, 1 at 3.44 and 1 at 3.55 Å)", "Zr3": "5 As (2 at 2.75 and 3 at 2.78 Å), 6 Fe at 2.88 to 3.17 Å and 2 Zr at 3.29 Å", "Fe1": "4 As (3 at 2.48 and 1 at 2.53 Å), 2 Fe at 2.52 Å and 4 Zr (2 at 2.92, 1 at 2.96 and 1 at 3.35 Å) [FeAs₄ tetrahedron, angles 97 to 120°]", "Fe2": "4 As (1 at 2.45, 1 at 2.46 and 2 at 2.49 Å), 2 Fe at 2.63 Å and 4 Zr (1 at 2.98, 2 at 3.02 and 1 at 3.27 Å) [FeAs₄ tetrahedron, angles 88 to 119°]", "Fe3": "4 As (2 at 2.49, 1 at 2.57 and 1 at 2.67 Å), 2 Fe at 2.63 Å and 5 Zr (2 at 2.94, 2 at 3.07 and 1 at 3.17 Å)", "Fe4": "4 As (3 at 2.52 and 1 at 2.55 Å), 2 Fe at 2.52 Å and 5 Zr (1 at 2.88, 2 at 3.00 and 2 at 3.08 Å) [FeAs₄ tetrahedron, angles 95 to 119°]", "As1": "4 Fe (1 at 2.46, 1 at 2.48 and 2 at 2.49 Å) and 3 Zr (2 at 2.75 and 1 at 2.84 Å)", "As2": "4 Fe (1 at 2.45, 2 at 2.52 and 1 at 2.53 Å) and 3 Zr (1 at 2.65 and 2 at 2.78 Å)", "As3": "4 Fe (2 at 2.48, 1 at 2.52 and 1 at 2.67 Å) and 4 Zr (2 at 2.71 and 2 at 2.78 Å)", "As4": "4 Fe (2 at 2.49, 1 at 2.55 and 1 at 2.57 Å) and 5 Zr (2 at 2.72, 2 at 2.75 and 1 at 2.78 Å)"}, "lowest_mixture_of_other_formulas": [{"formula": "ZrAs", "space_group": "P6_3/mmc", "share_of_atoms": 0.416, "formation_energy_eV_per_atom": -1.332, "structure_is_from": "the Materials Project"}, {"formula": "Fe14As", "space_group": "P-1", "share_of_atoms": 0.39, "formation_energy_eV_per_atom": -0.029, "structure_is_from": "our own calculations"}, {"formula": "ZrAs2", "space_group": "Pnma", "share_of_atoms": 0.195, "formation_energy_eV_per_atom": -0.959, "structure_is_from": "the Materials Project"}], "energy_above_that_mixture_meV_per_atom": 104}, "notes_on_the_results": {"notes": ["DFT reaches this structure both by itself and after a learned potential has taken the relaxation's first steps. No distortion of lower symmetry was looked for, except any that an order of spins or orbitals brings, so the crystal may be unstable against one.", "The states at the Fermi level are averaged over about 0.1 eV. Its bands overlap so little that this average may be what gives it most of them, so they and the Sommerfeld coefficient are only rough.", "Through its 5 As, Zr1 shares edges with 4 Zr and 6 Fe, and corners with 8 Zr (Zr–As–Zr 135 to 140°) and 8 Fe. Through its 5 As, Zr2 shares edges with 6 Zr and 6 Fe, and corners with 4 Zr (Zr–As–Zr 135 to 140°) and 8 Fe. Through its 5 As, Zr3 shares edges with 4 Zr and 6 Fe, and corners with 4 Zr (Zr–As–Zr 135 to 136°) and 8 Fe. Through its 4 As, Fe1 shares edges with 4 Zr and 2 Fe, and corners with 6 Zr and 8 Fe (Fe–As–Fe 97 to 133°). Through its 4 As, Fe2 shares edges with 4 Zr and 2 Fe, and corners with 8 Zr and 8 Fe (Fe–As–Fe 97 to 133°). Through their 4 As, Fe3 and Fe4 each share edges with 5 Zr and 2 Fe, and corners with 5 Zr and 8 Fe (Fe–As–Fe 95 to 131°).", "The formation energy is relative to ω-Zr (lower in r²SCAN than its usual form), ferromagnetic bcc Fe and black As (not its usual form).", "It has no gap, as the valence and conduction bands overlap, by at least 0.15 eV."]}, "run_times": {"relaxation_and_ground_state": ["The learned potential PET-OMat, first guess at the structure, which DFT may not use (11 atoms): 14 s on 4 vCPUs (AMD EPYC).", "r²SCAN single point, 3 runs (11 atoms): from 22 s (48 k-points, spin-polarised) to 26 s (54 k-points, spin-polarised) on 4 vCPUs (AMD EPYC), summing to 71 s.", "r²SCAN single point, 45 runs (spin-polarised): from 10 s (11 atoms, 252 k-points, light settings) to 79 s (22 atoms, 135 k-points, light settings) on 16 vCPUs (AMD EPYC), summing to 29 min.", "r²SCAN relaxation, 7 runs (spin-polarised): from 21 s (11 atoms, 210 k-points, 2 steps) to 2.4 min (22 atoms, 100 k-points, 6 steps) on 16 vCPUs (AMD EPYC), summing to 7.7 min.", "r²SCAN single point with band energies, 3 runs (22 atoms, 240 k-points, spin-polarised): from 1.7 min (bands at 39 k-points) to 3.5 min (bands at 190 k-points) on 16 vCPUs (AMD EPYC), summing to 7.1 min.", "Together these used 12 vCPU-hours."]}}